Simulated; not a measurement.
{"formula": "GeSi", "space_group": "C2/m", "property": "effective masses", "method": {"name": "r²SCAN without spin–orbit coupling or phonons, as the bare bands' conductivity masses, averaged over each edge's carriers at 300 K", "program": "The DFT code and BoltzTraP2 26.3.1", "known_error": "In our tests against HSE06 with spin–orbit coupling, r²SCAN's mean masses were 8% off for the electrons of 12 semiconductors and 13% off for the holes of nine, which were mostly too light."}, "notes": ["A carrier's mass is the harmonic mean over directions.", "The distance to the next band is the least at one k-point, among the states within 0.1 eV of the edge.", "Coordinates of k are in the reciprocal axes of the conventional cell."], "caution": "The crystal's structure or ground state is in some doubt; see the notes after the results.", "structure": {"cell": {"a": 17.648, "b": 3.922, "c": 7.619, "beta": 90.57}, "sites": [["Ge", "4i", 0.0579, 0, 0.4107], ["Ge", "4i", 0.2999, 0, 0.254], ["Ge", "4i", 0.3698, 0, 0.9812], ["Si", "4i", 0.0565, 0, 0.083], ["Si", "4i", 0.2781, 0, 0.7481], ["Si", "4i", 0.3677, 0, 0.5248]], "relaxed_in": "r²SCAN", "starting_structure": "a calculated one from the Open Quantum Materials Database"}, "values": {"electron_mass_mₑ": 0.34, "electron_masses_by_direction_mₑ": {"at 28° from [10−1]": 0.23, "along b": 0.33, "at 15° from [101]": 0.72}, "electron_density_of_states_mass_mₑ": 1.1, "effective_density_of_conduction_states_at_300_K_per_cm3": 2.8e+19, "conduction_bottom_at": "near k = (0, 0.48, 0)", "distance_to_the_next_conduction_band_eV": 0.13, "hole_mass_mₑ": 0.25, "hole_masses_by_direction_mₑ": {"along b": 0.2, "at 25° from [101]": 0.26, "at 18° from [10−1]": 0.32}, "hole_density_of_states_mass_mₑ": 0.33, "effective_density_of_valence_states_at_300_K_per_cm3": 4.8e+18, "valence_top_at": "Γ", "distance_to_the_next_valence_band_eV": 0.0}, "ground_state": {"method": "r²SCAN", "program": "dft", "energy_above_hull_meV_per_atom": 58, "magnetic_order": "none"}, "notes_on_the_results": {"notes": ["The remaining notes are on the crystal's structure and ground state.", "Another structure of this formula, one from the Materials Project in space group P2_1, lies 50 meV per atom below the crystal.", "At its size, the gap in r²SCAN is typically 20 to 40% too narrow, by our tests, and can be under half the real one."]}, "run_times": {"this_property": ["r²SCAN single point with band energies, 5 runs (12 atoms, 36 k-points): from 8 s (bands at 69 k-points) to 29 s (bands at 289 k-points) on 16 vCPUs (AMD EPYC), summing to 78 s.", "r²SCAN single point with band energies (12 atoms, 36 k-points, bands at 1 k-point): 7 s on 4 vCPUs (AMD EPYC).", "BoltzTraP2, band interpolation and Boltzmann transport (12 atoms, 5 bands, 564 irreducible k-points): 6 s on 4 vCPUs (AMD EPYC).", "Together these used 22 vCPU-minutes."]}}